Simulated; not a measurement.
{"formula": "YNi3P2", "space_group": "C2/m", "property": "electric field gradients and quadrupole couplings", "method": {"name": "r²SCAN", "program": "our DFT code", "known_error": "In our tests on 74 crystals, 83 quadrupole couplings of various elements lay typically 10% from the measured ones, and within 25% four times in five, though small ones can be far off."}, "notes": ["The gradients are for atoms at rest. Vzz is the tensor's principal value of largest size. A coupling is the size of eQVzz/h, for the isotope's tabulated quadrupole moment Q (Stone, IAEA, INDC(NDS)-0833, 2021). A site's number counts its element's sites in the structure's order."], "caution": "Some of these results are doubtful; see the notes after them.", "values": {"sites": {"Y": {"Vzz_1e21_V_per_m2": -2.27, "asymmetry": 0.57}, "Ni1": {"Vzz_1e21_V_per_m2": -2.45, "asymmetry": 0.42, "Vzz_axis": "at 74° to its shortest bond (to P)", "isotope": "61Ni", "quadrupole_coupling_size_MHz": 9.58, "highest_NQR_line_MHz": 4.93}, "Ni2": {"Vzz_1e21_V_per_m2": 1.2, "asymmetry": 0.29, "Vzz_axis": "at 54° to its shortest bond (to P)", "isotope": "61Ni", "quadrupole_coupling_size_MHz": 4.69, "highest_NQR_line_MHz": 2.38}, "Ni3": {"Vzz_1e21_V_per_m2": -1.54, "asymmetry": 0.91, "Vzz_axis": "at 68° to its shortest bond (to P)", "isotope": "61Ni", "quadrupole_coupling_size_MHz": 6.05, "highest_NQR_line_MHz": 3.41}, "P1": {"Vzz_1e21_V_per_m2": -1.66, "asymmetry": 0.26}, "P2": {"Vzz_1e21_V_per_m2": 5.84, "asymmetry": 0.02}}}, "structure": {"cell": {"a": 14.054, "b": 3.72, "c": 6.803, "beta": 114.71}, "sites": [["Y", "4i", 0.1543, 0, 0.0684], ["Ni", "4i", 0.0427, 0, 0.3662], ["Ni", "4i", 0.3169, 0, 0.5655], ["Ni", "4i", 0.4028, 0, 0.3171], ["P", "4i", 0.1877, 0, 0.6744], ["P", "4i", 0.4808, 0, 0.8208]], "relaxed_in": "r²SCAN", "starting_structure": "a calculated one from the Alexandria database"}, "ground_state": {"method": "r²SCAN", "program": "our DFT code", "energy_above_hull_meV_per_atom": 57, "magnetic_order": "none"}, "notes_on_the_results": {"notes": ["By Löwdin's projections, Ni1's d orbitals hold 8.93 electrons, and dxy + dx²−y² − (dxz + dyz)/2 − dz² is −0.15, with z along the axis of Vzz; Ni2's d orbitals hold 8.91 electrons, and dxy + dx²−y² − (dxz + dyz)/2 − dz² is +0.03, with z along the axis of Vzz; Ni3's d orbitals hold 8.90 electrons, and dxy + dx²−y² − (dxz + dyz)/2 − dz² is −0.14, with z along the axis of Vzz. These counts move charge from anions to cations, so they compare only between sites with like neighbours, and to about 0.03 electron. A positive imbalance makes Vzz more positive, but uneven p orbitals, which aren't counted, often outweigh it.", "The gradient at Ni1, Ni2 and Ni3 is less sure than the known error says. In our repeats of gradients over 0.3 × 10²¹ V/m² that passed our other checks, our DFT code's and VASP's sizes differed by over a quarter at 17 of 48 sites of Ni and 12 of 44 of Ir, against 4% of all others.", "At Y, P1 and P2, a coarser mesh of k-points may change the gradient by up to a quarter, or by 0.04 × 10²¹ V/m² where it is small.", "Where the asymmetry is near 1, Vzz's sign and axis say little.", "The remaining notes are on the crystal's structure and ground state.", "Another structure of this formula, one from Alexandria in space group C2/m too but with its atoms arranged differently, lies 48 meV per atom below the crystal."]}, "run_times": {"this_property": ["Our DFT code, r²SCAN single point with electric field gradients, 2 runs (12 atoms): 20 s (1,296 k-points) and 23 s (648 k-points) on 16 vCPUs.", "Our DFT code, r²SCAN single point (12 atoms, 648 k-points): 27 s on 16 vCPUs (Intel Xeon).", "Together these used 19 vCPU-minutes."]}}